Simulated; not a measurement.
{"property": "core-level binding energies and their shifts (XPS)", "surface": "hydroxylated monoclinic HfO₂(001), with 7.6 bridging OH per nm²", "species": "ClF3 (chlorine trifluoride), after a reaction on the surface. It is split into ClF2 (bonded to the surface's Hf and O) and F (bonded to the surface's Hf). Within the adsorbate 1 Cl–F bond opened.", "structure_from": "r²SCAN+rVV10 in our DFT code relaxed it, after a search with a learned potential. That search was for the whole adsorbate and met this product on the way, so other products may lie lower, and the barrier to it wasn't calculated. In that functional it lies at -2.69 eV from the clean slab and the free adsorbate.", "series": ["Core levels of the products of the adsorption of fluorinating gases on hydroxylated monoclinic HfO₂(001), with 7.6 bridging OH per nm², changing the gas", "Core levels of the products of the adsorption of the compounds MF3 on hydroxylated monoclinic HfO₂(001), with 7.6 bridging OH per nm², changing the central atom M", "Core levels of the products of the adsorption of ClF3 on hydroxylated HfO₂, changing its form and face", "Core levels of the products of the adsorption of ClF3 on monoclinic HfO₂(001), changing how the surface is ended"], "slab": "The slab was cut from the bulk crystal, with 4 trilayers, of which the lowest is held. Water was split on it, at places that were sought with the learned potential PET-MAD and ranked in r²SCAN+rVV10. Its back has the same ending, which is held too. Here its cell has 16 H, 72 O, 32 Hf, Cl and 3 F in all, on 1.06 nm², which makes 0.95 of the added species per nm².", "definition": "A binding energy is the energy that takes one electron out of that atom's core shell, with the other electrons relaxed and the nuclei held, as in the main line of an X-ray photoelectron spectrum (XPS). It counts from the clean face's vacuum level, with the substrate's own lines held where they are on the clean face, as spectra are aligned in practice. A measured spectrum counts from the sample's Fermi level, and so lies several eV lower, so it's the distances between the lines here, the substrate's included, that compare with one. A shift is this line less the other, so that a positive one is a higher binding energy. Its initial-state part is the change in the depth of the shell's Kohn–Sham level without a hole, and its final-state part is the rest, which is negative where the hole is better screened. Satellites, multiplets and vibrations are left out.", "method": "Plane-wave PAW DFT in VASP 6.6.1, in r²SCAN, HSE06 and PBEsol, all on that one structure, with a cutoff of 450 eV, real-space projectors, Gaussian smearing of 0.05 eV, the Γ point, and the Coulomb kernel cut off across the vacuum. The PAW files are H, O, Hf_sv_GW, Cl_GW and F. Each energy is the difference of two self-consistent total energies, with and without the hole (ΔSCF). The hole is spherical and has no spin, and the rest of the core is frozen. The runs have no spin. The electron leaves the slab. Our own classical correction turns the thin slab, with a hole in every cell, into a thick solid with one hole. It treats the hole as a charge in a layered dielectric (after Komsa and Pasquarello, Phys. Rev. Lett. 110, 095505, 2013), whose permittivity is the slab's own answer to a field in r²SCAN. With a hole the bands' fillings are held, with few or no empty bands, so VASP's warnings of too few bands and of their order are expected. The energy is minimised until a step gains under 3 meV, or for at most 16 steps (twice, if those still gain over 30), in PBEsol from the ground state's orbitals, and then in each other functional from the last one's. That aims at the state which grows out of the ground state, though where the hole pulls an empty level down, electrons can drift into it. Charges are Bader's, from critic2, and count the hole's own. They're only a rough guide to a shift, since a hole makes its atom's basin swell, and the border between two atoms of one element moves easily. So a species' gain of Bader electrons overstates what the hole draws from the slab, most of all where its atom is bonded to the surface. A bond here is a distance within about 0.4 Å of the sum of two covalent radii.", "scale": "The calculation gives only differences, so each functional is made to match one measured line of each element, which no shift depends on: Cl 2p3/2 at 207.39 eV in HCl gas (as given by Beach, 1985); F 1s at 694.31 eV in HF gas (as given by Beach, 1985); Hf 4f7/2 at 14.2 eV from the Fermi level in hafnium (as given by the X-Ray Data Booklet), with HSE06 made to match r²SCAN on HfCl4 gas instead; O 1s at 539.9 eV in H2O gas (as given by Ozaki et al., 2016). ", "known_errors": "Our lab check was on OH, water and small molecules on oxides, half of them on TiO₂. r²SCAN missed 14 measured shifts between two lines of one element in one sample by 0.30 eV on average, or 11% of their mean size (HSE06 by 0.31 eV and PBEsol by 0.29 eV), and by 1.1 at most, and had the right sign in 14 of the 14 of 0.2 eV or more. It missed 4 distances between lines of unlike elements by 0.34 eV on average, or 0.16% (HSE06 by 0.26 eV and PBEsol by 0.53 eV), and by 0.5 at most. That met our own marks. It had no case like this one, with such a species on this sort of substrate, so these values' errors may be larger. A transition metal's own line in a compound is less sure: r²SCAN missed 6 measured shifts of Ti, Cr, Fe and Co between gases by 0.45 eV on average, or 18% (HSE06 by 0.30 eV). The scale of Hf is set in a metallic crystal, and carries over to other materials less well. On such scales r²SCAN's binding energies of gases were off from measurements by -0.1 to +0.1 eV for Sn, -1.2 to -0.3 eV for Ti, -1.1 to -0.3 eV for Cr, +0.3 to +0.4 eV for Fe and +0.2 to +0.9 eV for Co (at most 0.3%), and no other element was tested. A distance between such a line and another element's has that error too, and shifts between like compounds should be surer. On the molecules by which we chose the PAW files, r²SCAN's shifts differed on average from those of all-electron PySCF, whose whole core relaxes, by 0.09 eV for Cl (3%; 7 molecules; 0.03 eV in the final-state part alone), 0.03 eV for F (3%; 8 molecules; 0.01 eV in the final-state part alone), 0.04 eV for Hf (2%; 3 molecules; 0.25 eV in the final-state part alone) and 0.03 eV for O (2%; 8 molecules; 0.05 eV in the final-state part alone). In tests on a few insulators and semiconductors, a line moved by 0.03 eV on average and 0.16 at most with the holes twice as far apart, at the same coverage (21 holes, in PBEsol); by 0.03 eV on average and 0.10 at most with a thicker slab (9 holes, in PBEsol); by 0.01 eV on average and 0.08 at most with a finer k-mesh (15 holes, in PBEsol); by 0.03 eV on average and 0.13 at most with a cutoff of 600 eV and exact projectors (9 holes, in r²SCAN). Between our thin slabs of one compound, the distance of the substrate's own lines from each other varies by up to about 0.4 eV (0.7 in SrTiO₃). No shift of a surface species from a free molecule was checked against measurements, and such a one also has the error of the face's vacuum level. The lines are for this coverage, and include the field of the species in the other cells. In three PBEsol tests outside metals, a quarter of the coverage moved a line by 0.14 to 0.37 eV, or 14 to 27% of the species' change to the vacuum level. A line also depends on its structure: bonds 0.02 Å shorter moved one molecule's Hf 4f by 0.22 eV.", "substrate": {"about": "Its own lines are of a hole on one atom near the clean slab's middle, which is only 5 Å under its outermost atoms, moved by their initial-state shifts to the mean of that element's atoms there.", "binding_energy_eV": {"Hf 4f7/2": {"r²SCAN": 21.39, "HSE06": 21.39, "PBEsol": 21.0}, "O 1s": {"r²SCAN": 535.3, "HSE06": 535.31, "PBEsol": 535.4}}, "standard_deviation_of_those_atoms'_levels_in_r²SCAN_eV": {"Hf": 0.03, "O": 0.16}, "electronic_permittivity_in_the_slab's_middle_in_r²SCAN": 4.3, "change_of_the_vacuum_level_from_the_clean_face's_in_r²SCAN_eV": -0.23}, "lines": [{"line": "Cl 2p3/2", "atom": "Cl1", "which_is": "Cl in ClF2, bonded to 2 F, and to O of the surface", "atoms_like_it_with_itself": 1, "bond_lengths_ang": {"F": [1.68, 1.96], "surface O": [1.59]}, "height_over_the_clean_face's_outermost_heavy_atom_ang": 1.4, "binding_energy_eV": {"r²SCAN": null, "HSE06": null, "PBEsol": null}}, {"line": "F 1s", "atom": "F2", "which_is": "F, bonded to Hf of the surface", "atoms_like_it_with_itself": 1, "bond_lengths_ang": {"surface Hf": [1.98]}, "height_over_the_clean_face's_outermost_heavy_atom_ang": 0.8, "binding_energy_eV": {"r²SCAN": 688.65, "HSE06": 688.59, "PBEsol": 688.7}, "shifts": [{"from": "free ClF3's F bonded to Cl (the mean of 3 such atoms, at 693.16 eV in r²SCAN, which lie from 692.35 to 694.77)", "eV": {"r²SCAN": -4.51, "HSE06": -4.52, "PBEsol": -4.48}, "initial-state_part_in_r²SCAN_eV": -3.42, "final-state_part_in_r²SCAN_eV": -1.09}], "in_r²SCAN": {"bader_charge_without_and_with_the_hole_e": [-0.74, 0.02], "species'_gain_of_bader_electrons_with_the_hole": 0.2, "correction_for_the_hole's_images_already_included_eV": 3.15}}, {"line": "F 1s", "atom": "F3", "which_is": "F in ClF2, bonded to Cl, and to Hf of the surface", "atoms_like_it_with_itself": 1, "bond_lengths_ang": {"Cl": [1.96], "surface Hf": [2.16]}, "height_over_the_clean_face's_outermost_heavy_atom_ang": 0.9, "binding_energy_eV": {"r²SCAN": 690.16, "HSE06": 690.09, "PBEsol": 690.18}, "shifts": [{"from": "free ClF3's F bonded to Cl (the mean of 3 such atoms, at 693.16 eV in r²SCAN, which lie from 692.35 to 694.77)", "eV": {"r²SCAN": -3.0, "HSE06": -3.02, "PBEsol": -2.99}, "initial-state_part_in_r²SCAN_eV": -1.2, "final-state_part_in_r²SCAN_eV": -1.8}], "in_r²SCAN": {"bader_charge_without_and_with_the_hole_e": [-0.61, 0.01], "species'_gain_of_bader_electrons_with_the_hole": 0.27, "correction_for_the_hole's_images_already_included_eV": 3.21}}, {"line": "F 1s", "atom": "F4", "which_is": "F in ClF2, bonded to Cl", "atoms_like_it_with_itself": 1, "bond_lengths_ang": {"Cl": [1.68]}, "height_over_the_clean_face's_outermost_heavy_atom_ang": 1.9, "rerun": "So r²SCAN and HSE06 were run again from r²SCAN's own ground state, which stops sooner, with less of that transfer, and those are the values here. Where a transfer is real, the first value may be the better one. PBEsol's correction for the images takes the new dipole too. At first r²SCAN gave 691.09 eV.", "doubt": "Its energy was slow to settle, probably as electrons drifted into a level that the hole pulls down. So every functional's value may include some or all of that transfer, and a measured line may be split, or lie higher. ", "binding_energy_eV": {"r²SCAN": 691.36, "HSE06": 691.45, "PBEsol": 691.23}, "shifts": [{"from": "free ClF3's F bonded to Cl (the mean of 3 such atoms, at 693.16 eV in r²SCAN, which lie from 692.35 to 694.77)", "eV": {"HSE06": -1.66, "PBEsol": -1.94}, "initial-state_part_in_r²SCAN_eV": 0.18, "final-state_part_in_r²SCAN_eV": -1.99}], "in_r²SCAN": {"bader_charge_without_and_with_the_hole_e": [-0.44, 0.1], "species'_gain_of_bader_electrons_with_the_hole": 0.41, "correction_for_the_hole's_images_already_included_eV": 3.27}}, {"line": "Hf 4f7/2", "atom": "Hf5", "which_is": "surface Hf bonded to 6 O, and to F of the species", "atoms_like_it_with_itself": 1, "bond_lengths_ang": {"O": [2.01, 2.11, 2.13, 2.19, 2.2, 2.34], "species F": [1.98]}, "height_over_the_clean_face's_outermost_heavy_atom_ang": -1.0, "binding_energy_eV": {"r²SCAN": 21.25, "HSE06": 21.24, "PBEsol": 20.87}, "shifts": [{"from": "the substrate's own line", "eV": {"r²SCAN": -0.15, "HSE06": -0.15, "PBEsol": -0.13}, "initial-state_part_in_r²SCAN_eV": -0.48, "final-state_part_in_r²SCAN_eV": 0.33}], "in_r²SCAN": {"bader_charge_without_and_with_the_hole_e": [2.68, 2.86], "correction_for_the_hole's_images_already_included_eV": 2.95}}, {"line": "Hf 4f7/2", "atom": "Hf6", "which_is": "surface Hf bonded to 6 O, and to F of the species", "atoms_like_it_with_itself": 1, "bond_lengths_ang": {"O": [2.04, 2.05, 2.06, 2.14, 2.23, 2.28], "species F": [2.16]}, "height_over_the_clean_face's_outermost_heavy_atom_ang": -1.1, "binding_energy_eV": {"r²SCAN": 22.06, "HSE06": 22.1, "PBEsol": 21.63}, "shifts": [{"from": "the substrate's own line", "eV": {"r²SCAN": 0.66, "HSE06": 0.71, "PBEsol": 0.63}, "initial-state_part_in_r²SCAN_eV": 0.45, "final-state_part_in_r²SCAN_eV": 0.21}], "in_r²SCAN": {"bader_charge_without_and_with_the_hole_e": [2.68, 2.83], "correction_for_the_hole's_images_already_included_eV": 2.94}}, {"line": "O 1s", "atom": "O7", "which_is": "surface O bonded to 2 Hf, and to Cl of the species", "atoms_like_it_with_itself": 1, "bond_lengths_ang": {"Hf": [2.28, 2.3], "species Cl": [1.59]}, "height_over_the_clean_face's_outermost_heavy_atom_ang": 0.0, "rerun": "So r²SCAN and HSE06 were run again from r²SCAN's own ground state, which stops sooner, with less of that transfer, and those are the values here. Where a transfer is real, the first value may be the better one. PBEsol's correction for the images takes the new dipole too. At first r²SCAN gave 538.62 eV.", "doubt": "Its energy was slow to settle, probably as electrons drifted into a level that the hole pulls down. So every functional's value may include some or all of that transfer, and a measured line may be split, or lie higher. ", "binding_energy_eV": {"r²SCAN": 538.83, "HSE06": 539.03, "PBEsol": 538.7}, "shifts": [{"from": "the substrate's own line", "eV": {"r²SCAN": 3.53, "HSE06": 3.72, "PBEsol": 3.3}, "initial-state_part_in_r²SCAN_eV": 2.87, "final-state_part_in_r²SCAN_eV": 0.66}], "in_r²SCAN": {"bader_charge_without_and_with_the_hole_e": [-0.89, -0.56], "correction_for_the_hole's_images_already_included_eV": 3.13}}], "agreement_of_the_functionals": {"shifts_whose_sign_they_agree_on": 6, "shifts_whose_sign_they_disagree_on": 0, "their_mean_span": "0.15 eV, or 6% of the shifts' mean size"}, "clean_face's_top_atoms'_binding_energies_in_r²SCAN_eV": ["O bonded to H and 2 Hf, 0.0 Å deep: 536.45", "Hf bonded to 6 O, 1.2 Å deep: 21.38", "Hf bonded to 7 O, 1.5 Å deep: 21.54", "O bonded to 2 Hf, 0.3 Å deep: 534.67", "O bonded to 3 Hf, 1.7 Å deep: 535.20", "O bonded to 4 Hf, 2.8 Å deep: 535.68", "O bonded to H and 2 Hf, 0.7 Å deep: 536.60"], "structure": {"about": "In Å, with z along the outward normal. The atoms with lines are numbered, and the rest of the species and the slab's nearest atoms follow.", "cell_ang": [[10.179, 0.0, 0.0], [0.0, 10.368, 0.0], [0.0, 0.0, 23.0]], "atoms": ["Cl1 0.00 0.00 0.00", "F2 -3.21 -0.80 -0.69", "F3 1.69 -0.82 -0.56", "F4 -1.37 0.84 0.50", "Hf5 -3.96 -1.25 -2.46", "Hf6 1.18 -1.37 -2.59", "O7 -0.48 -0.25 -1.49", "O -5.63 -0.34 -1.80", "O 2.97 -2.31 -2.32", "O 2.27 0.25 -3.20", "O 0.61 -2.76 -4.00", "H -1.78 -2.07 -1.49", "O -2.75 0.29 -3.22", "O -4.79 -2.97 -1.51", "O 0.22 -2.91 -1.45", "O -4.50 -2.75 -3.97", "O -2.09 -2.40 -2.34", "O -0.02 -0.26 -4.11", "Hf -1.07 1.36 -3.03", "O -5.02 -0.21 -4.27", "H -0.07 2.53 -0.75", "H 3.58 -1.58 -1.96", "O 0.30 2.24 -1.59", "H -4.28 1.58 -0.94", "H -4.88 -3.06 -0.56", "H 0.71 -3.50 -0.87", "Hf -6.10 1.21 -2.92", "Hf -0.93 -4.01 -2.96", "O -2.16 2.93 -2.07", "Hf 1.63 0.85 -5.16", "Hf -5.99 -3.98 -2.95"]}, "run_times": ["the ground state of a slab in VASP, in PBEsol and then r²SCAN and then HSE06, with its answer to a field (124 atoms): 3,001 s on 16 vCPUs (Intel Xeon).", "a core hole of a slab in VASP, in PBEsol and then r²SCAN and then HSE06, 7 runs (124 atoms): 1,553 to 2,392 s each on 16 vCPUs (AMD EPYC, Intel Xeon).", "a core hole of a slab in VASP, in r²SCAN and then HSE06, 2 runs (124 atoms): 1,847 to 2,410 s each on 16 vCPUs (Intel Xeon)."]}